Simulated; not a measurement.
{"formula": "GeSb2Se4", "space_group": "R3m", "property": "infrared spectrum", "method": {"name": "r²SCAN+rVV10, from the harmonic vibrations at Γ and the Born charges, with the response to a field in r²SCAN", "program": "dft", "known_error": "In our tests of r²SCAN on 200 measured infrared and Raman lines of 41 crystals, half of the frequencies were within 1.6% and nine in ten within 7%, soft ones worst, but no intensity was compared with a measurement."}, "notes": ["By symmetry, the optical modes are 6A1 + 6E, seen in both Raman and infrared spectra.", "Only a few kinds of bond are examined in naming a mode's motion, so it may also stretch others.", "The lines are at their harmonic, transverse frequencies. Stability away from Γ wasn't calculated. Intensities are areas, averaged over directions and for a mole of the formula as it's written. A relative one has the largest as 100. Brackets give the direction of the field that is absorbed. Only the main shares of the kinetic energy are given.", "The remaining notes are on the crystal's structure and ground state.", "With spin–orbit coupling a gap in r²SCAN+rVV10 is usually too narrow, so it needn't be nearer the real one than the gap without."], "caution": "Some of these results are doubtful; see the notes after them.", "structure": {"cell": {"a": 3.984, "c": 39.616}, "sites": [["Ge", "3a", 0, 0, 0], ["Sb", "3a", 0, 0, 0.1416], ["Sb", "3a", 0, 0, 0.5708], ["Se", "3a", 0, 0, 0.2777], ["Se", "3a", 0, 0, 0.4358], ["Se", "3a", 0, 0, 0.6987], ["Se", "3a", 0, 0, 0.8572]], "relaxed_in": "r²SCAN+rVV10", "starting_structure": "a calculated one, made by putting other elements into a structure from the Materials Project or the Crystallography Open Database and relaxing it with the learned potential PET-OMat"}, "values": {"infrared_active_lines": 12, "strongest_line_cm-1": null}, "ground_state": {"method": "r²SCAN+rVV10", "program": "dft", "energy_above_hull_meV_per_atom": 45, "magnetic_order": "none"}, "notes_on_the_results": {"notes": ["In r²SCAN+rVV10 the least direct gap is only 0.27 eV, under our limit of 0.3 eV, below which the response to a field may not be converged. So the spectrum's numbers are only as calculated, and none but the number of lines counts as a value.", "The Born charges, as means over directions and each element's atoms, are 2.50 for Ge, 6.00 for Sb and −3.62 for Se. A line's dipole needn't follow from the mean Born charges, since their principal values run from 1.00 to 3.25 for Ge, from 2.75 to 7.92 for Sb and from −5.38 to −0.01 for Se.", "Spin–orbit coupling closes the gap in r²SCAN+rVV10, so these values, which leave it out, may be far off.", "The remaining notes are on the crystal's structure and ground state.", "Another structure of this formula, one from OQMD in space group R-3m, lies 15 meV per atom below the crystal.", "In r²SCAN+rVV10, a gap as narrow as this crystal's is often half the real one, or less."]}, "run_times": {"this_property": ["r²SCAN+rVV10 finite-difference Γ-point phonons with their ground state (7 atoms, 256 k-points): 69 s on 16 vCPUs (AMD EPYC).", "r²SCAN DFPT permittivity and Born charges with their ground state (7 atoms, 256 k-points, 2,312-point k-mesh for the density and further k-points of its own for the field's response): 3.7 min on 16 vCPUs (AMD EPYC).", "Together these used 77 vCPU-minutes."]}}